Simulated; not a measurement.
{"formula": "HfGeS3", "space_group": "Pnma", "property": "relaxed structure and formation energy", "method": {"name": "r²SCAN+rVV10", "program": "dft", "known_error": "On crystals of molecules or chains in our tests, it missed measured formation enthalpies by 0.07 eV per atom and volumes by 3% on average. Its competing phases and elements may have used any of our builds. Put on one zero, their energies agreed within 0.13 meV per atom in nine of ten, but about one magnetic run in fifty ended in another state."}, "notes": ["A learned potential took the relaxation's first steps, and DFT finished it. No distortion of lower symmetry was looked for, except any that an order of spins or orbitals brings, so the crystal may be unstable against one.", "The values with spin–orbit coupling rest on a further run, with no atom moved. All the others leave it out.", "The hull is built from a list of measured and predicted phases of these elements, in the same method. Most of those were relaxed by a learned potential and then loosely by DFT, which in a few left the potential's cell as it was.", "In our tests the cohesive energies of 22 transition metals missed by 0.4 eV per atom on average, and a compound carries its elements' errors in proportion.", "A label such as S1 counts that element's sites, in the structure's order.", "The formation energy is relative to hcp Hf, diamond Ge and orthorhombic S₈.", "Our list of phases has no other structure of this formula, so none was compared.", "The gap in r²SCAN+rVV10 is typically 20 to 30% too narrow, by our tests."], "values": {"formation_energy_eV_per_atom": -1.198, "energy_above_hull_meV_per_atom": 5, "cohesive_energy_eV_per_atom": 5.19, "band_gap_eV": 1.27, "gap_is_direct": false, "least_direct_gap_eV": 1.28, "density_g_per_cm3": 5.02, "volume_Å3_per_atom": 22.98, "magnetic_order": "none", "formation_energy_with_spin_orbit_eV_per_atom": -1.196, "band_gap_with_spin_orbit_eV": 1.27, "least_direct_gap_with_spin_orbit_eV": 1.28, "dimensions_of_bonding": 1, "is_polar": false, "nearest_neighbours_Å": {"Ge–S": 2.43, "Hf–S": 2.51}, "neighbours": {"Hf": "6 S at 2.51 to 2.55 Å [HfS₆ octahedron, angles 87 to 94°]", "Ge": "3 S (2 at 2.43 and 1 at 2.47 Å) [GeS₃ trigonal pyramid]", "S1": "3 Hf (2 at 2.54 and 1 at 2.55 Å)", "S2": "1 Ge at 2.47 Å and 2 Hf at 2.53 Å", "S3": "2 Ge at 2.43 Å and 1 Hf at 2.51 Å"}, "shortest_distances_of_other_pairs_Å": {"Hf–Ge": 3.48, "Hf–Hf": 3.61, "Ge–Ge": 3.61}, "lowest_mixture_of_other_formulas": [{"formula": "HfS2", "space_group": "P-3m1", "share_of_atoms": 0.6, "formation_energy_eV_per_atom": -1.806, "structure_is_from": "the Materials Project"}, {"formula": "GeS2", "space_group": "I-42d", "share_of_atoms": 0.3, "formation_energy_eV_per_atom": -0.399, "structure_is_from": "the Materials Project"}, {"formula": "Ge", "share_of_atoms": 0.1}], "energy_above_that_mixture_meV_per_atom": 5}, "structure": {"cell": {"a": 9.286, "b": 3.609, "c": 13.719}, "sites": [["Hf", "4c", 0.1568, 0.25, 0.05], ["Ge", "4c", 0.0659, 0.25, 0.659], ["S", "4c", 0.0151, 0.25, 0.8905], ["S", "4c", 0.171, 0.25, 0.4938], ["S", "4c", 0.2779, 0.25, 0.2139]], "relaxed_in": "r²SCAN+rVV10", "before_relaxation": {"source": "a calculated one from the Alexandria database", "space_group": "Pnma", "cell": {"a": 9.622, "b": 3.633, "c": 14.402}, "sites": [["Hf", "4c", 0.1502, 0.25, 0.0496], ["Ge", "4c", 0.0789, 0.25, 0.649], ["S", "4c", 0.016, 0.25, 0.8948], ["S", "4c", 0.1828, 0.25, 0.4935], ["S", "4c", 0.2717, 0.25, 0.2049]]}}, "notes_on_the_results": {"notes": ["Through its 6 S, Hf shares edges with 4 Hf and 2 Ge. Through its 3 S, Ge shares edges with 2 Hf, and corners with 2 Ge (Ge–S–Ge 96°).", "The strongest bonds, judged by their lengths, form chains, and the shortest contact between those is Ge–S at 3.21 Å.", "No moments survive from a start with parallel spins.", "The band gap is indirect, from a point near k = (0.21, 0, 0) to Γ. At their nearest, the two edges' k-points lie 0.14 Å⁻¹ apart. The least direct gap lies at a point near k = (0.2, 0, 0). Here k is in the reciprocal axes of the conventional cell."]}, "run_times": {"relaxation_and_ground_state": ["The learned potential PET-MAD, first guess at the structure, which DFT may not use (20 atoms): 13 s on 4 vCPUs (Intel Xeon).", "r²SCAN+rVV10 single point, 2 runs (20 atoms): 16 s (16 k-points) and 28 s (20 k-points, spin-polarised) on 4 vCPUs (AMD EPYC).", "r²SCAN+rVV10 relaxation, 2 runs (20 atoms): 12 s (84 k-points, 2 steps) and 17 s (20 k-points, 9 steps) on 16 vCPUs (AMD EPYC).", "r²SCAN+rVV10 single point with band energies, 3 runs (20 atoms, 20 k-points): from 10 s (bands at 21 k-points) to 21 s (bands at 73 k-points) on 16 vCPUs (AMD EPYC), summing to 41 s.", "r²SCAN+rVV10+SOC single point with band energies (20 atoms, 16 k-points, bands at 13 k-points): 21 s on 16 vCPUs (AMD EPYC).", "Together these used 28 vCPU-minutes."]}}